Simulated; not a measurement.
{"material": "CuPd(110) on Sr-ended SrHfO₃(101) (orthorhombic perovskite structure)", "family": "metal films on oxides and halides", "design": {"metal": "CuPd(110)", "substrate": "SrHfO3(101):Sr"}, "interface": "CuPd(110) on Sr-ended SrHfO₃(101) (orthorhombic perovskite structure)", "metal_structure": "caesium chloride", "model": "A clean film on a clean face, at 0 K. It is strained to a common cell with at least six of its atoms to a layer, and never to a smaller one or a multiple of that, even where the two lattices match, so it usually meets the face at many different sites. The work of adhesion is the work to part them, or twice the metal's surface energy if that is less. The contact angle follows from it by the Young–Dupré equation.", "method": "r²SCAN+rVV10 with PAW at 450 eV, in the DFT code. The learned potential PET-MAD searched for the face's reconstruction and the film's placing, and DFT relaxed the lowest that it found, with the ceramic's lower half held and the film's outer layers rigid. There is no dipole correction. Each material's crystal and surface energy, and an insulator's band edges, were calculated once beforehand, and aren't among this design's timed runs.", "check_against_measurements": {"summary": "The work of adhesion was compared with published wetting, mostly read at second hand (Harding 1970, Ogino 1973, Li 1992, Gladkikh 2015, and others). Nearly all is of liquid drops, whose works were divided by 0.78, the median ratio of the liquids' measured tensions to the calculated surface energies. On 46 pairs, changes were 0.73 J/m² off, against 0.84 for predicting none, but changes of substrate alone were no better than predicting none, and Fe, Co and Ni on silica came out about 1 J/m² too low. So the least change is supported only for a change of metal. A single contact angle, fitted to all pairs, does better, at 0.60. Pairs that reacted in the laboratory were left out, though some are allowed here, such as Ti on MgO. The angle was not scored, and the height and the barrier are unchecked. Three pairs that were found later, on Y₂O₃ and BaTiO₃, were missed by 0.4 to 0.6 J/m², and leave those figures nearly as they are. Only 16 of the listed crystals were compared, so the rest are unchecked, as are films of Sb, Bi and compounds.", "properties": {"work of adhesion": {"bar": "missed, with an error in a change of 0.73 J/m² where at most 0.45 was allowed, and 73% of signs right where 80% were needed", "least_change_taken_as_resolved": "0.8 J/m²"}}, "failed": {"a work of adhesion's change between two substrates": "an error in a change of 0.68 J/m², against a bar of 0.45 and 0.60 for predicting no change"}}, "known_limit": "The work to part is the strained film's, while the metal's surface energy is the unstrained one. The contact angle, the cap on the work of adhesion and any interface energy therefore mix the two, and may be biased where the strain changes the film's area by over 5%, as it does in this cell. The size of that bias wasn't calculated.", "warnings": ["This face's ending names its highest atoms, or an ionic crystal's highest cation, which needn't make up its whole outer plane.", "To fit the cell, the film is strained by over 7% in one direction, far more than a thick film would hold. The work to part is that strained film's, while the metal's surface energy, which sets the contact angle and caps the work of adhesion, is the unstrained one.", "The film is perfectly ordered, and none of its elements is let gather at a face. Its contact angle is only formal."], "work_of_adhesion_J_per_m2": 1.13, "work_to_part_J_per_m2": 1.13, "work_to_part_before_sides_relax_J_per_m2": 1.33, "work_to_part_by_PET_MAD_J_per_m2": 0.77, "given_back_as_sides_relax_J_per_m2": {"film": 0.14, "ceramic": 0.06}, "contact_angle_degrees": 115, "metal_surface_energy_J_per_m2": 1.95, "ceramic_surface_energy_mean_of_both_faces_J_per_m2": 1.5, "first_layer_above_highest_ceramic_atom_angstrom": 2.42, "first_layer_to_nearest_ceramic_atom": {"Cu–O": {"least_angstrom": 3.19, "mean_angstrom": 3.47, "film_atoms": 10, "film_atoms_near_the_least": 6, "near_means_within_angstrom": 0.35}, "Cu–Hf": {"least_angstrom": 4.98, "mean_angstrom": 5.18, "film_atoms": 10, "film_atoms_near_the_least": 8, "near_means_within_angstrom": 0.35}, "Cu–Sr": {"least_angstrom": 2.84, "mean_angstrom": 3.0, "film_atoms": 10, "film_atoms_near_the_least": 8, "near_means_within_angstrom": 0.35}, "Pd–O": {"least_angstrom": 2.2, "mean_angstrom": 2.51, "film_atoms": 10, "film_atoms_near_the_least": 7, "near_means_within_angstrom": 0.35}, "Pd–Hf": {"least_angstrom": 4.22, "mean_angstrom": 4.43, "film_atoms": 10, "film_atoms_near_the_least": 7, "near_means_within_angstrom": 0.35}, "Pd–Sr": {"least_angstrom": 3.17, "mean_angstrom": 3.37, "film_atoms": 10, "film_atoms_near_the_least": 8, "near_means_within_angstrom": 0.35}}, "in_the_top_angstrom_of_a_cell_of_the_bare_face": "4 O and 4 Sr", "area_angstrom2": 132.8, "film_principal_strains": [0.0977, -0.0277], "angle_as_laid_between_film_shortest_in_plane_bond_and_face_shortest_repeat_degrees": 38.6, "k_mesh": [3, 2, 1], "electron_barrier_with_HSE06_edges_eV": 3.22, "ceramic_HSE06_gap_on_its_mesh_eV": 5.88, "barrier_range_over_the_middle_atoms_eV": 0.29, "barrier_definition": "The bulk's HSE06 conduction edge, lined up on the electrostatic potential at the slab's middle atoms, less the slab's r²SCAN+rVV10 Fermi level. The range is the span of those atoms' line-ups. That span is between single sites of a thin, relaxed slab, and isn't the mean's error. In 173 test designs the innermost atoms alone moved the mean by at most about 0.25 eV.", "bulk_HSE06_and_r2SCAN_edges_seconds_on_16_CPUs": 79, "crystals": ["SrHfO₃ is indexed in Pnma, with a = 5.781 Å, b = 8.139 Å, c = 5.754 Å, as DFT relaxed it. It started from the Materials Project's entry mp-3378, which PET-MAD relaxed first.", "CuPd is indexed in Pm-3m, with a = 2.966 Å, as DFT relaxed it. It started from the Crystallography Open Database's entry 9008813, which PET-MAD relaxed first."], "structure_relaxed_by_PET_MAD": {"cell_angstrom": [[-8.156, 0.0, 0.0], [0.0, -16.279, 0.0], [0.0, 0.0, 30.202]], "elements": ["O", "O", "O", "O", "O", "O", "O", "O", "Hf", "Hf", "Hf", "Hf", "Hf", "Hf", "Hf", "Hf", "O", "O", "O", "O", "O", "O", "O", "O", "Sr", "Sr", "Sr", "Sr", "O", "O", "O", "O", "O", "O", "O", "O", "Sr", "Sr", "Sr", "Sr", "O", "O", "O", "O", "O", "O", "O", "O", "Hf", "Hf", "Hf", "Hf", "Hf", "Hf", "Hf", "Hf", "O", "O", "O", "O", "O", "O", "O", "O", "Sr", "Sr", "Sr", "Sr", "O", "O", "O", "O", "O", "O", "O", "O", "Sr", "Sr", "Sr", "Sr", "O", "O", "O", "O", "O", "O", "O", "O", "Hf", "Hf", "Hf", "Hf", "Hf", "Hf", "Hf", "Hf", "O", "O", "O", "O", "O", "O", "O", "O", "Sr", "Sr", "Sr", "Sr", "O", "O", "O", "O", "O", "O", "O", "O", "Sr", "Sr", "Sr", "Sr", "Pd", "Pd", "Pd", "Pd", "Pd", "Pd", "Pd", "Pd", "Pd", "Pd", "Cu", "Cu", "Cu", "Cu", "Cu", "Cu", "Cu", "Cu", "Cu", "Cu", "Pd", "Pd", "Pd", "Pd", "Pd", "Pd", "Pd", "Pd", "Pd", "Pd", "Cu", "Cu", "Cu", "Cu", "Cu", "Cu", "Cu", "Cu", "Cu", "Cu", "Pd", "Pd", "Pd", "Pd", "Pd", "Pd", "Pd", "Pd", "Pd", "Pd", "Cu", "Cu", "Cu", "Cu", "Cu", "Cu", "Cu", "Cu", "Cu", "Cu", "Pd", "Pd", "Pd", "Pd", "Pd", "Pd", "Pd", "Pd", "Pd", "Pd", "Cu", "Cu", "Cu", "Cu", "Cu", "Cu", "Cu", "Cu", "Cu", "Cu"], "positions_angstrom": [[-6.122, -6.101, 5.5], [-6.122, -14.24, 5.5], [-4.033, -4.011, 5.71], [-4.033, -12.15, 5.71], [-4.033, -0.052, 5.711], [-4.033, -8.192, 5.711], [-1.865, -2.032, 5.634], [-1.865, -10.171, 5.634], [-6.05, -8.076, 5.914], [-6.05, -16.215, 5.914], [-2.015, -8.168, 5.94], [-2.015, -0.028, 5.94], [-2.015, -4.036, 5.939], [-2.015, -12.176, 5.939], [-6.05, -4.127, 5.914], [-6.05, -12.266, 5.914], [-2.011, -6.102, 6.118], [-2.011, -14.241, 6.118], [-8.111, -8.092, 6.132], [-8.111, -16.231, 6.132], [-8.111, -4.111, 6.132], [-8.111, -12.25, 6.132], [-6.13, -2.032, 6.062], [-6.13, -10.171, 6.062], [-4.105, -2.033, 7.646], [-4.105, -10.172, 7.646], [-8.143, -2.033, 7.68], [-8.143, -10.172, 7.68], [-5.843, -4.383, 7.849], [-5.843, -12.522, 7.849], [-5.844, -7.82, 7.849], [-5.844, -15.959, 7.849], [-2.254, -0.288, 7.866], [-2.254, -8.427, 7.866], [-2.255, -3.78, 7.866], [-2.255, -11.919, 7.866], [-8.049, -6.101, 7.774], [-8.049, -14.241, 7.774], [-3.907, -6.102, 7.86], [-3.907, -14.242, 7.86], [-1.764, -6.104, 9.518], [-1.764, -14.243, 9.518], [-8.105, -3.754, 9.659], [-8.105, -11.894, 9.659], [-8.106, -0.316, 9.66], [-8.106, -8.455, 9.66], [-5.722, -2.034, 9.631], [-5.722, -10.173, 9.631], [-1.977, -8.132, 9.923], [-1.977, -16.271, 9.923], [-6.075, -8.134, 9.916], [-6.075, -16.273, 9.916], [-6.074, -4.074, 9.916], [-6.074, -12.213, 9.916], [-1.978, -4.076, 9.923], [-1.978, -12.216, 9.923], [-6.416, -6.104, 10.115], [-6.416, -14.244, 10.115], [-4.029, -7.838, 10.154], [-4.029, -15.977, 10.154], [-4.029, -4.371, 10.154], [-4.029, -12.51, 10.154], [-2.215, -2.035, 10.237], [-2.215, -10.174, 10.237], [-0.012, -2.04, 11.824], [0.005, -10.177, 11.821], [-4.147, -2.04, 11.866], [-4.145, -10.171, 11.852], [-1.751, -4.38, 11.935], [-1.728, -12.506, 11.934], [-1.742, -7.827, 11.946], [-1.753, -15.957, 11.926], [-6.265, -0.308, 11.955], [-6.284, -8.428, 11.935], [-6.277, -3.774, 11.953], [-6.285, -11.934, 11.934], [-3.902, -6.095, 12.007], [-3.909, -14.245, 11.99], [-8.019, -6.087, 12.073], [-8.021, -14.25, 12.062], [-5.77, -6.123, 13.704], [-5.756, -14.239, 13.694], [-4.018, -3.747, 13.795], [-4.007, -11.875, 13.772], [-4.019, -0.332, 13.823], [-4.007, -8.466, 13.783], [-1.626, -2.021, 13.747], [-1.603, -10.174, 13.745], [-6.061, -8.161, 14.02], [-6.058, -0.007, 14.065], [-6.054, -4.066, 14.079], [-6.058, -12.207, 14.021], [-1.973, -8.141, 14.03], [-1.988, -16.27, 14.015], [-1.986, -4.063, 14.043], [-1.975, -12.208, 14.008], [-2.318, -6.107, 14.223], [-2.338, -14.229, 14.137], [-8.087, -7.803, 14.183], [-8.087, -15.949, 14.12], [-8.09, -4.394, 14.153], [-8.086, -12.558, 14.176], [-6.287, -2.034, 14.426], [-6.359, -10.183, 14.2], [-4.0, -2.029, 15.902], [-4.058, -10.191, 15.833], [-0.161, -2.008, 15.923], [-0.096, -10.186, 15.845], [-5.904, -4.509, 16.053], [-5.833, -12.355, 16.05], [-5.854, -8.036, 16.06], [-5.941, -15.853, 16.062], [-2.052, -0.142, 16.033], [-2.09, -8.475, 16.046], [-2.086, -3.715, 16.024], [-2.088, -11.957, 16.036], [-7.986, -6.077, 15.976], [-8.051, -14.3, 15.959], [-4.085, -6.173, 15.972], [-4.056, -14.219, 15.937], [-6.03, -15.353, 18.368], [-10.1, -15.28, 18.457], [-6.028, -18.49, 18.62], [-10.114, -18.532, 18.601], [-6.034, -21.672, 18.49], [-10.095, -21.751, 18.587], [-6.012, -24.902, 18.233], [-10.118, -24.955, 18.282], [-6.017, -28.305, 18.24], [-10.112, -28.284, 18.255], [-8.075, -16.868, 18.723], [-3.974, -16.857, 18.718], [-8.068, -20.115, 18.71], [-3.984, -20.133, 18.705], [-8.066, -23.428, 18.758], [-3.98, -23.403, 18.779], [-8.032, -26.629, 18.748], [-4.002, -26.632, 18.752], [-8.062, -29.848, 18.772], [-3.986, -29.868, 18.779], [-8.072, -15.226, 20.634], [-3.985, -15.231, 20.642], [-8.064, -18.492, 20.646], [-3.998, -18.493, 20.639], [-8.062, -21.763, 20.635], [-3.992, -21.753, 20.647], [-8.06, -25.03, 20.651], [-3.996, -25.03, 20.656], [-8.059, -28.24, 20.649], [-3.997, -28.244, 20.654], [-6.03, -16.82, 20.564], [-10.108, -16.857, 20.558], [-6.031, -20.142, 20.588], [-10.106, -20.128, 20.6], [-6.027, -23.402, 20.484], [-10.106, -23.441, 20.523], [-6.026, -26.628, 20.398], [-10.105, -26.635, 20.423], [-6.027, -29.888, 20.45], [-10.105, -29.849, 20.467], [-6.027, -15.239, 22.605], [-10.106, -15.239, 22.605], [-6.027, -18.495, 22.605], [-10.106, -18.495, 22.605], [-6.027, -21.75, 22.605], [-10.106, -21.75, 22.605], [-6.027, -25.006, 22.605], [-10.106, -25.006, 22.605], [-6.027, -28.262, 22.605], [-10.106, -28.262, 22.605], [-8.066, -16.867, 22.605], [-3.988, -16.867, 22.605], [-8.066, -20.123, 22.605], [-3.988, -20.123, 22.605], [-8.066, -23.378, 22.605], [-3.988, -23.378, 22.605], [-8.066, -26.634, 22.605], [-3.988, -26.634, 22.605], [-8.066, -29.89, 22.605], [-3.988, -29.89, 22.605], [-8.066, -15.239, 24.702], [-3.988, -15.239, 24.702], [-8.066, -18.495, 24.702], [-3.988, -18.495, 24.702], [-8.066, -21.75, 24.702], [-3.988, -21.75, 24.702], [-8.066, -25.006, 24.702], [-3.988, -25.006, 24.702], [-8.066, -28.262, 24.702], [-3.988, -28.262, 24.702], [-6.027, -16.867, 24.702], [-10.106, -16.867, 24.702], [-6.027, -20.123, 24.702], [-10.106, -20.123, 24.702], [-6.027, -23.378, 24.702], [-10.106, -23.378, 24.702], [-6.027, -26.634, 24.702], [-10.106, -26.634, 24.702], [-6.027, -29.89, 24.702], [-10.106, -29.89, 24.702]]}, "structure_relaxed_by_DFT": {"cell_angstrom": [[-8.156, 0.0, 0.0], [0.0, -16.279, 0.0], [0.0, 0.0, 30.202]], "elements": ["O", "O", "O", "O", "O", "O", "O", "O", "Hf", "Hf", "Hf", "Hf", "Hf", "Hf", "Hf", "Hf", "O", "O", "O", "O", "O", "O", "O", "O", "Sr", "Sr", "Sr", "Sr", "O", "O", "O", "O", "O", "O", "O", "O", "Sr", "Sr", "Sr", "Sr", "O", "O", "O", "O", "O", "O", "O", "O", "Hf", "Hf", "Hf", "Hf", "Hf", "Hf", "Hf", "Hf", "O", "O", "O", "O", "O", "O", "O", "O", "Sr", "Sr", "Sr", "Sr", "O", "O", "O", "O", "O", "O", "O", "O", "Sr", "Sr", "Sr", "Sr", "O", "O", "O", "O", "O", "O", "O", "O", "Hf", "Hf", "Hf", "Hf", "Hf", "Hf", "Hf", "Hf", "O", "O", "O", "O", "O", "O", "O", "O", "Sr", "Sr", "Sr", "Sr", "O", "O", "O", "O", "O", "O", "O", "O", "Sr", "Sr", "Sr", "Sr", "Pd", "Pd", "Pd", "Pd", "Pd", "Pd", "Pd", "Pd", "Pd", "Pd", "Cu", "Cu", "Cu", "Cu", "Cu", "Cu", "Cu", "Cu", "Cu", "Cu", "Pd", "Pd", "Pd", "Pd", "Pd", "Pd", "Pd", "Pd", "Pd", "Pd", "Cu", "Cu", "Cu", "Cu", "Cu", "Cu", "Cu", "Cu", "Cu", "Cu", "Pd", "Pd", "Pd", "Pd", "Pd", "Pd", "Pd", "Pd", "Pd", "Pd", "Cu", "Cu", "Cu", "Cu", "Cu", "Cu", "Cu", "Cu", "Cu", "Cu", "Pd", "Pd", "Pd", "Pd", "Pd", "Pd", "Pd", "Pd", "Pd", "Pd", "Cu", "Cu", "Cu", "Cu", "Cu", "Cu", "Cu", "Cu", "Cu", "Cu"], "positions_angstrom": [[-6.122, -6.101, 5.5], [-6.122, -14.24, 5.5], [-4.033, -4.011, 5.71], [-4.033, -12.15, 5.71], [-4.033, -0.052, 5.711], [-4.033, -8.192, 5.711], [-1.865, -2.032, 5.634], [-1.865, -10.171, 5.634], [-6.05, -8.076, 5.914], [-6.05, -16.215, 5.914], [-2.015, -8.168, 5.94], [-2.015, -0.028, 5.94], [-2.015, -4.036, 5.939], [-2.015, -12.176, 5.939], [-6.05, -4.127, 5.914], [-6.05, -12.266, 5.914], [-2.011, -6.102, 6.118], [-2.011, -14.241, 6.118], [-8.111, -8.092, 6.132], [-8.111, -16.231, 6.132], [-8.111, -4.111, 6.132], [-8.111, -12.25, 6.132], [-6.13, -2.032, 6.062], [-6.13, -10.171, 6.062], [-4.105, -2.033, 7.646], [-4.105, -10.172, 7.646], [-8.143, -2.033, 7.68], [-8.143, -10.172, 7.68], [-5.843, -4.383, 7.849], [-5.843, -12.522, 7.849], [-5.844, -7.82, 7.849], [-5.844, -15.959, 7.849], [-2.254, -0.288, 7.866], [-2.254, -8.427, 7.866], [-2.255, -3.78, 7.866], [-2.255, -11.919, 7.866], [-8.049, -6.101, 7.774], [-8.049, -14.241, 7.774], [-3.907, -6.102, 7.86], [-3.907, -14.242, 7.86], [-1.764, -6.104, 9.518], [-1.764, -14.243, 9.518], [-8.105, -3.754, 9.659], [-8.105, -11.894, 9.659], [-8.106, -0.316, 9.66], [-8.106, -8.455, 9.66], [-5.722, -2.034, 9.631], [-5.722, -10.173, 9.631], [-1.977, -8.132, 9.923], [-1.977, -16.271, 9.923], [-6.075, -8.134, 9.916], [-6.075, -16.273, 9.916], [-6.074, -4.074, 9.916], [-6.074, -12.213, 9.916], [-1.978, -4.076, 9.923], [-1.978, -12.216, 9.923], [-6.416, -6.104, 10.115], [-6.416, -14.244, 10.115], [-4.029, -7.838, 10.154], [-4.029, -15.977, 10.154], [-4.029, -4.371, 10.154], [-4.029, -12.51, 10.154], [-2.215, -2.035, 10.237], [-2.215, -10.174, 10.237], [-0.023, -2.041, 11.8], [0.002, -10.178, 11.779], [-4.148, -2.042, 11.843], [-4.152, -10.168, 11.823], [-1.767, -4.372, 11.945], [-1.734, -12.514, 11.93], [-1.746, -7.807, 11.944], [-1.761, -15.956, 11.935], [-6.27, -0.316, 11.962], [-6.293, -8.426, 11.932], [-6.275, -3.769, 11.964], [-6.291, -11.931, 11.928], [-3.912, -6.1, 11.981], [-3.914, -14.238, 11.966], [-8.024, -6.083, 12.043], [-8.026, -14.246, 12.032], [-5.779, -6.119, 13.693], [-5.774, -14.24, 13.682], [-4.025, -3.752, 13.814], [-4.016, -11.884, 13.757], [-4.02, -0.317, 13.822], [-4.012, -8.438, 13.76], [-1.655, -2.01, 13.751], [-1.617, -10.168, 13.704], [-6.072, -8.16, 13.991], [-6.058, -0.008, 14.037], [-6.06, -4.069, 14.058], [-6.068, -12.197, 13.985], [-1.978, -8.144, 13.991], [-1.988, -16.255, 13.988], [-1.994, -4.053, 14.018], [-1.98, -12.194, 13.972], [-2.279, -6.1, 14.234], [-2.318, -14.222, 14.124], [-8.092, -7.814, 14.184], [-8.09, -15.981, 14.122], [-8.095, -4.351, 14.133], [-8.093, -12.533, 14.152], [-6.263, -2.036, 14.449], [-6.356, -10.181, 14.179], [-3.989, -2.013, 15.856], [-4.083, -10.181, 15.787], [-0.153, -2.001, 15.876], [-0.103, -10.175, 15.796], [-5.95, -4.573, 16.049], [-5.852, -12.359, 16.023], [-5.824, -8.079, 16.036], [-5.944, -15.818, 16.045], [-2.072, -0.092, 16.042], [-2.118, -8.497, 16.014], [-2.075, -3.702, 16.018], [-2.106, -11.935, 16.006], [-8.066, -6.054, 15.915], [-8.037, -14.268, 15.893], [-4.093, -6.202, 15.9], [-4.062, -14.186, 15.861], [-6.028, -15.379, 18.245], [-10.118, -15.4, 18.24], [-6.04, -18.523, 18.486], [-10.116, -18.532, 18.467], [-6.041, -21.615, 18.315], [-10.109, -21.762, 18.45], [-6.023, -24.934, 18.181], [-10.128, -24.936, 18.221], [-6.023, -28.325, 18.198], [-10.115, -28.278, 18.202], [-8.066, -16.9, 18.613], [-4.002, -16.909, 18.616], [-8.095, -20.118, 18.596], [-3.976, -20.127, 18.581], [-8.056, -23.403, 18.639], [-4.012, -23.378, 18.666], [-8.05, -26.641, 18.646], [-3.997, -26.647, 18.659], [-8.083, -29.904, 18.661], [-3.977, -29.912, 18.668], [-8.078, -15.258, 20.493], [-3.982, -15.262, 20.498], [-8.069, -18.507, 20.507], [-3.998, -18.518, 20.504], [-8.061, -21.765, 20.491], [-4.001, -21.747, 20.501], [-8.063, -25.025, 20.5], [-3.998, -25.027, 20.507], [-8.062, -28.27, 20.499], [-3.999, -28.274, 20.507], [-6.03, -16.842, 20.43], [-10.111, -16.874, 20.426], [-6.036, -20.157, 20.459], [-10.106, -20.138, 20.461], [-6.031, -23.378, 20.351], [-10.11, -23.424, 20.408], [-6.031, -26.639, 20.302], [-10.106, -26.644, 20.33], [-6.032, -29.931, 20.34], [-10.108, -29.905, 20.322], [-6.031, -15.253, 22.451], [-10.109, -15.253, 22.451], [-6.031, -18.509, 22.451], [-10.109, -18.509, 22.451], [-6.031, -21.764, 22.451], [-10.109, -21.764, 22.451], [-6.031, -25.02, 22.451], [-10.109, -25.02, 22.451], [-6.031, -28.276, 22.451], [-10.109, -28.276, 22.451], [-8.07, -16.881, 22.451], [-3.992, -16.881, 22.451], [-8.07, -20.136, 22.451], [-3.992, -20.136, 22.451], [-8.07, -23.392, 22.451], [-3.992, -23.392, 22.451], [-8.07, -26.648, 22.451], [-3.992, -26.648, 22.451], [-8.07, -29.904, 22.451], [-3.992, -29.904, 22.451], [-8.07, -15.253, 24.548], [-3.992, -15.253, 24.548], [-8.07, -18.509, 24.548], [-3.992, -18.509, 24.548], [-8.07, -21.764, 24.548], [-3.992, -21.764, 24.548], [-8.07, -25.02, 24.548], [-3.992, -25.02, 24.548], [-8.07, -28.276, 24.548], [-3.992, -28.276, 24.548], [-6.031, -16.881, 24.548], [-10.109, -16.881, 24.548], [-6.031, -20.136, 24.548], [-10.109, -20.136, 24.548], [-6.031, -23.392, 24.548], [-10.109, -23.392, 24.548], [-6.031, -26.648, 24.548], [-10.109, -26.648, 24.548], [-6.031, -29.904, 24.548], [-10.109, -29.904, 24.548]]}, "run_times": ["search of a film's placings with PET-MAD (200 atoms): 188 s on 16 vCPUs (AMD EPYC).", "r²SCAN+rVV10 relaxation of a slab, 5 runs (80 to 200 atoms): 80 to 1,400 s each on 16 vCPUs (AMD EPYC, Intel Xeon).", "r²SCAN+rVV10 levels of a slab (200 atoms): 338 s on 16 vCPUs (AMD EPYC)."]}